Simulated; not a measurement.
{"formula": "Nb2V4Zn3C3", "space_group": "C2/c", "property": "plasma frequency and Fermi velocity", "method": {"name": "r²SCAN", "program": "The DFT code and BoltzTraP2 26.3.1", "known_error": "In our tests on 28 metals, its plasma frequencies missed the measured ones by 13% in the median and were mostly too high, most of all in the magnets Fe and FeSn, at 1.7 and 2.6 times the measured."}, "notes": ["BoltzTraP2 interpolated the bands from 4016 irreducible k-points. The sums over the Fermi surface are at 300 K, without spin–orbit coupling. The plasma frequency is Drude's, unscreened. All electrons are taken to have one mean free path λ, which isn't calculated. Correlations that make electrons heavier are left out."], "values": {"plasma_frequency_eV": 1.73, "rms_fermi_velocity_1e5_m_per_s": 1.82, "resistivity_times_mean_free_path_1e-16_ohm_m2": 32.7, "lowest_plasma_frequency_eV": 1.65, "highest_plasma_frequency_eV": 1.82, "resistivity_times_mean_free_path_along_best_axis_1e-16_ohm_m2": 31.1, "resistivity_times_mean_free_path_along_worst_axis_1e-16_ohm_m2": 35.9}, "structure": {"cell": {"a": 8.884, "b": 5.12, "c": 13.299, "beta": 102.9}, "sites": [["Nb", "8f", 0.0433, 0.0807, 0.8903], ["V", "8f", 0.1095, 0.4081, 0.0786], ["V", "8f", 0.2273, 0.4205, 0.4216], ["Zn", "4e", 0, 0.4404, 0.25], ["Zn", "8f", 0.2381, 0.1529, 0.2518], ["C", "4c", 0.25, 0.25, 0], ["C", "8f", 0.0838, 0.2514, 0.5002]], "relaxed_in": "r²SCAN", "starting_structure": "a calculated one from the Open Quantum Materials Database"}, "ground_state": {"method": "r²SCAN", "program": "dft", "energy_above_hull_meV_per_atom": 0, "magnetic_order": "none"}, "notes_on_the_results": {"notes": ["The plasma frequency is 1.82 eV at 17° from c, 1.72 along b and 1.65 at 17° from the normal to the bc plane, with a root mean square of 1.73. On their own k-mesh, these sums have 0.42 states per eV and atom at the Fermi level.", "The resistivity times λ is 31.1 × 10⁻¹⁶ Ω m² at 7° from c, 31.5 along b and 35.9 at 7° from the normal to the bc plane, with a harmonic mean of 32.7."]}, "run_times": {"this_property": ["r²SCAN single point with band energies, 13 runs (24 atoms, 192 k-points): from 26 s (bands at 70 k-points) to 91 s (bands at 793 k-points) on 16 vCPUs (AMD EPYC), summing to 13 min.", "BoltzTraP2, band interpolation and Boltzmann transport, 4 runs (24 atoms): from 3 s (9 bands, 70 irreducible k-points) to 11 s (9 bands, 1,587 irreducible k-points) on 4 vCPUs (Intel Xeon), summing to 22 s.", "BoltzTraP2, band interpolation and Boltzmann transport (24 atoms, 10 bands, 4,016 irreducible k-points): 55 s on 32 vCPUs (AMD EPYC).", "Together these used 3.9 vCPU-hours."]}}